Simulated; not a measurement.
{"formula": "BaY2Se4", "space_group": "Pnma", "property": "infrared spectrum", "method": {"name": "r²SCAN+rVV10, from the harmonic vibrations at Γ and the Born charges, with the response to a field in r²SCAN", "program": "dft", "known_error": "In our tests of r²SCAN on 200 measured infrared and Raman lines of 41 crystals, half of the frequencies were within 1.6% and nine in ten within 7%, soft ones worst, but no intensity was compared with a measurement."}, "notes": ["By symmetry, the optical modes are 14Ag + 7B1g + 14B2g + 7B3g, seen in Raman spectra alone; 13B1u + 6B2u + 13B3u, seen in infrared spectra alone; and 7Au, seen in neither.", "Only a few kinds of bond are examined in naming a mode's motion, so it may also stretch others.", "The lines are at their harmonic, transverse frequencies. Stability away from Γ wasn't calculated. Intensities are areas, averaged over directions and for a mole of the formula as it's written. A relative one has the largest as 100, and is null where symmetry forbids the line. Brackets give the direction of the field that is absorbed. Only the main shares of the kinetic energy are given.", "The remaining notes are on the crystal's structure and ground state.", "The gap in r²SCAN+rVV10 is typically 20 to 30% too narrow, by our tests."], "values": {"infrared_active_lines": 32, "strongest_line_cm-1": 151, "its_intensity_km_per_mol": 598, "total_intensity_km_per_mol": 2132, "highest_polar_longitudinal_frequency_cm-1": 247, "lines": [{"frequency_cm-1": 40, "symmetry": "Ag", "relative_intensity": null, "raman_active": true, "kinetic_energy": "Se 48%, Y 30%, Ba 22%"}, {"frequency_cm-1": 44, "symmetry": "B3u (∥ a)", "relative_intensity": 0, "raman_active": false, "kinetic_energy": "Se 49%, Y 29%, Ba 22%"}, {"frequency_cm-1": 46, "symmetry": "Au", "relative_intensity": null, "raman_active": false, "kinetic_energy": "Se 50%, Y 36%"}, {"frequency_cm-1": 49, "symmetry": "B1u (∥ c)", "relative_intensity": 0, "raman_active": false, "kinetic_energy": "Se 46%, Y 31%, Ba 23%"}, {"frequency_cm-1": 52, "symmetry": "B3u (∥ a)", "relative_intensity": 0, "raman_active": false, "kinetic_energy": "Se 53%, Y 27%, Ba 20%"}, {"frequency_cm-1": 53, "symmetry": "B1g", "relative_intensity": null, "raman_active": true, "kinetic_energy": "Se 37%, Ba 37%, Y 26%"}, {"frequency_cm-1": 54, "symmetry": "Au", "relative_intensity": null, "raman_active": false, "kinetic_energy": "Se 49%, Y 47%"}, {"frequency_cm-1": 61, "symmetry": "B2u (∥ b)", "relative_intensity": 0, "raman_active": false, "kinetic_energy": "Y 51%, Se 49%"}, {"frequency_cm-1": 62, "symmetry": "B2g", "relative_intensity": null, "raman_active": true, "kinetic_energy": "Ba 45%, Se 31%, Y 24%"}, {"frequency_cm-1": 63, "symmetry": "B3g", "relative_intensity": null, "raman_active": true, "kinetic_energy": "Ba 55%, Se 28%, Y 17%"}, {"frequency_cm-1": 64, "symmetry": "Ag", "relative_intensity": null, "raman_active": true, "kinetic_energy": "Ba 61%, Se 30%"}, {"frequency_cm-1": 69, "symmetry": "B3g", "relative_intensity": null, "raman_active": true, "kinetic_energy": "Y 54%, Se 46%"}, {"frequency_cm-1": 70, "symmetry": "B1u (∥ c)", "relative_intensity": 0, "raman_active": false, "kinetic_energy": "Se 37%, Ba 32%, Y 31%"}, {"frequency_cm-1": 70, "symmetry": "B1g", "relative_intensity": null, "raman_active": true, "kinetic_energy": "Se 44%, Y 39%, Ba 18%"}, {"frequency_cm-1": 73, "symmetry": "Au", "relative_intensity": null, "raman_active": false, "kinetic_energy": "Ba 72%, Se 17%"}, {"frequency_cm-1": 73, "symmetry": "B2g", "relative_intensity": null, "raman_active": true, "kinetic_energy": "Ba 39%, Se 37%, Y 24%"}, {"frequency_cm-1": 76, "symmetry": "Ag", "relative_intensity": null, "raman_active": true, "kinetic_energy": "Ba 45%, Se 29%, Y 26%"}, {"frequency_cm-1": 77, "symmetry": "B2g", "relative_intensity": null, "raman_active": true, "kinetic_energy": "Se 80%"}, {"frequency_cm-1": 78, "symmetry": "B3g", "relative_intensity": null, "raman_active": true, "kinetic_energy": "Ba 36%, Y 33%, Se 31%"}, {"frequency_cm-1": 83, "symmetry": "B2u (∥ b)", "relative_intensity": 0, "raman_active": false, "kinetic_energy": "Ba 73%, Y 18%"}, {"frequency_cm-1": 85, "symmetry": "B1g", "relative_intensity": null, "raman_active": true, "kinetic_energy": "Y 40%, Ba 39%, Se 21%"}, {"frequency_cm-1": 89, "symmetry": "B1u (∥ c)", "relative_intensity": 3, "raman_active": false, "kinetic_energy": "Se 69%, Y 26%"}, {"frequency_cm-1": 90, "symmetry": "B3u (∥ a)", "relative_intensity": 2, "raman_active": false, "kinetic_energy": "Se 41%, Ba 38%, Y 21%"}, {"frequency_cm-1": 92, "symmetry": "B1u (∥ c)", "relative_intensity": 2, "raman_active": false, "kinetic_energy": "Se 87%"}, {"frequency_cm-1": 97, "symmetry": "Ag", "relative_intensity": null, "raman_active": true, "kinetic_energy": "Se 75%, Y 18%"}, {"frequency_cm-1": 100, "symmetry": "B3u (∥ a)", "relative_intensity": 3, "raman_active": false, "kinetic_energy": "Se 89%"}, {"frequency_cm-1": 101, "symmetry": "B2g", "relative_intensity": null, "raman_active": true, "kinetic_energy": "Se 47%, Ba 30%, Y 24%"}, {"frequency_cm-1": 103, "symmetry": "B1u (∥ c)", "relative_intensity": 9, "raman_active": false, "kinetic_energy": "Ba 68%, Se 23%"}, {"frequency_cm-1": 103, "symmetry": "B3u (∥ a)", "relative_intensity": 17, "raman_active": false, "kinetic_energy": "Ba 57%, Se 30%"}, {"frequency_cm-1": 103, "symmetry": "B2g", "relative_intensity": null, "raman_active": true, "kinetic_energy": "Se 53%, Ba 29%, Y 18%"}, {"frequency_cm-1": 109, "symmetry": "Ag", "relative_intensity": null, "raman_active": true, "kinetic_energy": "Se 69%, Ba 27%"}, {"frequency_cm-1": 116, "symmetry": "B2g", "relative_intensity": null, "raman_active": true, "kinetic_energy": "Se 47%, Ba 35%, Y 18%"}, {"frequency_cm-1": 117, "symmetry": "Ag", "relative_intensity": null, "raman_active": true, "kinetic_energy": "Se 63%, Y 30%"}, {"frequency_cm-1": 118, "symmetry": "B1u (∥ c)", "relative_intensity": 2, "raman_active": false, "kinetic_energy": "Se 49%, Ba 37%"}, {"frequency_cm-1": 119, "symmetry": "B3u (∥ a)", "relative_intensity": 0, "raman_active": false, "kinetic_energy": "Se 51%, Ba 33%, Y 16%"}, {"frequency_cm-1": 122, "symmetry": "Ag", "relative_intensity": null, "raman_active": true, "kinetic_energy": "Se 59%, Y 25%, Ba 16%"}, {"frequency_cm-1": 128, "symmetry": "B2u (∥ b)", "relative_intensity": 0, "raman_active": false, "kinetic_energy": "Se 99%"}, {"frequency_cm-1": 129, "symmetry": "B3u (∥ a)", "relative_intensity": 0, "raman_active": false, "kinetic_energy": "Se 81%, Y 18%"}, {"frequency_cm-1": 129, "symmetry": "B1u (∥ c)", "relative_intensity": 13, "raman_active": false, "kinetic_energy": "Se 85%"}, {"frequency_cm-1": 130, "symmetry": "Au", "relative_intensity": null, "raman_active": false, "kinetic_energy": "Se 95%"}, {"frequency_cm-1": 132, "symmetry": "B2g", "relative_intensity": null, "raman_active": true, "kinetic_energy": "Se 72%, Y 26%"}, {"frequency_cm-1": 133, "symmetry": "B1g", "relative_intensity": null, "raman_active": true, "kinetic_energy": "Se 96%"}, {"frequency_cm-1": 134, "symmetry": "B2u (∥ b)", "relative_intensity": 0, "raman_active": false, "kinetic_energy": "Se 96%"}, {"frequency_cm-1": 134, "symmetry": "B3g", "relative_intensity": null, "raman_active": true, "kinetic_energy": "Se 98%"}, {"frequency_cm-1": 135, "symmetry": "Au", "relative_intensity": null, "raman_active": false, "kinetic_energy": "Se 92%"}, {"frequency_cm-1": 138, "symmetry": "B2g", "relative_intensity": null, "raman_active": true, "kinetic_energy": "Se 94%"}, {"frequency_cm-1": 138, "symmetry": "B3g", "relative_intensity": null, "raman_active": true, "kinetic_energy": "Se 87%"}, {"frequency_cm-1": 138, "symmetry": "B1g", "relative_intensity": null, "raman_active": true, "kinetic_energy": "Se 96%"}, {"frequency_cm-1": 138, "symmetry": "Ag", "relative_intensity": null, "raman_active": true, "kinetic_energy": "Se 88%"}, {"frequency_cm-1": 150, "symmetry": "B3u (∥ a)", "relative_intensity": 10, "raman_active": false, "kinetic_energy": "Se 85%", "motion": "stretches Y–Se"}, {"frequency_cm-1": 150, "symmetry": "Au", "relative_intensity": null, "raman_active": false, "kinetic_energy": "Y 50%, Se 50%", "motion": "stretches Y–Se"}, {"frequency_cm-1": 151, "symmetry": "B2u (∥ b)", "relative_intensity": 100, "raman_active": false, "kinetic_energy": "Se 49%, Y 48%", "motion": "stretches Y–Se"}, {"frequency_cm-1": 152, "symmetry": "B1g", "relative_intensity": null, "raman_active": true, "kinetic_energy": "Se 55%, Y 44%", "motion": "stretches Y–Se"}, {"frequency_cm-1": 152, "symmetry": "B3g", "relative_intensity": null, "raman_active": true, "kinetic_energy": "Se 60%, Y 39%", "motion": "stretches Y–Se"}, {"frequency_cm-1": 153, "symmetry": "B2g", "relative_intensity": null, "raman_active": true, "kinetic_energy": "Se 69%, Y 31%", "motion": "stretches Y–Se"}, {"frequency_cm-1": 157, "symmetry": "Ag", "relative_intensity": null, "raman_active": true, "kinetic_energy": "Se 67%, Y 29%"}, {"frequency_cm-1": 159, "symmetry": "B1u (∥ c)", "relative_intensity": 6, "raman_active": false, "kinetic_energy": "Se 74%, Y 25%", "motion": "stretches Y–Se"}, {"frequency_cm-1": 159, "symmetry": "Au", "relative_intensity": null, "raman_active": false, "kinetic_energy": "Y 52%, Se 47%", "motion": "stretches Y–Se"}, {"frequency_cm-1": 159, "symmetry": "B2u (∥ b)", "relative_intensity": 32, "raman_active": false, "kinetic_energy": "Y 52%, Se 48%", "motion": "stretches Y–Se"}, {"frequency_cm-1": 160, "symmetry": "B3g", "relative_intensity": null, "raman_active": true, "kinetic_energy": "Se 50%, Y 50%", "motion": "stretches Y–Se"}, {"frequency_cm-1": 160, "symmetry": "B1g", "relative_intensity": null, "raman_active": true, "kinetic_energy": "Se 52%, Y 48%", "motion": "stretches Y–Se"}, {"frequency_cm-1": 161, "symmetry": "B2g", "relative_intensity": null, "raman_active": true, "kinetic_energy": "Se 70%, Y 26%"}, {"frequency_cm-1": 166, "symmetry": "Ag", "relative_intensity": null, "raman_active": true, "kinetic_energy": "Y 52%, Se 47%", "motion": "stretches Y–Se"}, {"frequency_cm-1": 168, "symmetry": "B3u (∥ a)", "relative_intensity": 7, "raman_active": false, "kinetic_energy": "Se 61%, Y 38%", "motion": "stretches Y–Se"}, {"frequency_cm-1": 169, "symmetry": "B1u (∥ c)", "relative_intensity": 17, "raman_active": false, "kinetic_energy": "Se 59%, Y 41%", "motion": "stretches Y–Se"}, {"frequency_cm-1": 172, "symmetry": "Ag", "relative_intensity": null, "raman_active": true, "kinetic_energy": "Se 77%, Y 22%", "motion": "stretches Y–Se"}, {"frequency_cm-1": 178, "symmetry": "Ag", "relative_intensity": null, "raman_active": true, "kinetic_energy": "Se 70%, Y 28%", "motion": "stretches Y–Se"}, {"frequency_cm-1": 179, "symmetry": "B1u (∥ c)", "relative_intensity": 41, "raman_active": false, "kinetic_energy": "Se 62%, Y 38%", "motion": "stretches Y–Se"}, {"frequency_cm-1": 179, "symmetry": "B3u (∥ a)", "relative_intensity": 55, "raman_active": false, "kinetic_energy": "Se 56%, Y 44%", "motion": "stretches Y–Se"}, {"frequency_cm-1": 183, "symmetry": "B1u (∥ c)", "relative_intensity": 26, "raman_active": false, "kinetic_energy": "Se 73%, Y 26%", "motion": "stretches Y–Se"}, {"frequency_cm-1": 189, "symmetry": "B2g", "relative_intensity": null, "raman_active": true, "kinetic_energy": "Y 58%, Se 40%", "motion": "stretches Y–Se"}, {"frequency_cm-1": 196, "symmetry": "B3u (∥ a)", "relative_intensity": 5, "raman_active": false, "kinetic_energy": "Se 78%, Y 22%", "motion": "stretches Y–Se"}, {"frequency_cm-1": 196, "symmetry": "B2g", "relative_intensity": null, "raman_active": true, "kinetic_energy": "Se 62%, Y 33%", "motion": "stretches Y–Se"}, {"frequency_cm-1": 206, "symmetry": "B3u (∥ a)", "relative_intensity": 0, "raman_active": false, "kinetic_energy": "Y 62%, Se 35%", "motion": "stretches Y–Se"}, {"frequency_cm-1": 208, "symmetry": "Ag", "relative_intensity": null, "raman_active": true, "kinetic_energy": "Y 76%, Se 22%", "motion": "stretches Y–Se"}, {"frequency_cm-1": 210, "symmetry": "B2g", "relative_intensity": null, "raman_active": true, "kinetic_energy": "Se 49%, Y 48%", "motion": "stretches Y–Se"}, {"frequency_cm-1": 210, "symmetry": "B1u (∥ c)", "relative_intensity": 0, "raman_active": false, "kinetic_energy": "Y 57%, Se 40%", "motion": "stretches Y–Se"}, {"frequency_cm-1": 221, "symmetry": "Ag", "relative_intensity": null, "raman_active": true, "kinetic_energy": "Se 55%, Y 43%", "motion": "stretches Y–Se"}, {"frequency_cm-1": 226, "symmetry": "B1u (∥ c)", "relative_intensity": 5, "raman_active": false, "kinetic_energy": "Y 54%, Se 45%", "motion": "stretches Y–Se"}, {"frequency_cm-1": 230, "symmetry": "B2g", "relative_intensity": null, "raman_active": true, "kinetic_energy": "Y 50%, Se 48%", "motion": "stretches Y–Se"}, {"frequency_cm-1": 230, "symmetry": "B3u (∥ a)", "relative_intensity": 0, "raman_active": false, "kinetic_energy": "Y 58%, Se 41%", "motion": "stretches Y–Se"}]}, "structure": {"cell": {"a": 12.729, "b": 4.182, "c": 15.1}, "sites": [["Ba", "4c", 0.2408, 0.25, 0.1645], ["Y", "4c", 0.0648, 0.25, 0.3915], ["Y", "4c", 0.0795, 0.25, 0.9003], ["Se", "4c", 0.0855, 0.25, 0.5773], ["Se", "4c", 0.2935, 0.25, 0.8363], ["Se", "4c", 0.3733, 0.25, 0.5253], ["Se", "4c", 0.4762, 0.25, 0.2832]], "relaxed_in": "r²SCAN+rVV10", "starting_structure": "a calculated one from the Materials Project"}, "ground_state": {"method": "r²SCAN+rVV10", "program": "dft", "energy_above_hull_meV_per_atom": 0, "magnetic_order": "none"}, "notes_on_the_results": {"notes": ["The Born charges, as means over directions and each element's atoms, are 2.72 for Ba, 3.79 for Y and −2.58 for Se. A line's dipole needn't follow from the mean Born charges, since their principal values run from −3.48 to −1.88 for Se."]}, "run_times": {"this_property": ["r²SCAN+rVV10 finite-difference Γ-point phonons with their ground state (28 atoms, 24 k-points): 5.6 min on 16 vCPUs (AMD EPYC).", "r²SCAN DFPT permittivity and Born charges with their ground state (28 atoms, 24 k-points, further k-points of its own for the field's response): 1.7 min on 16 vCPUs (AMD EPYC).", "Together these used 1.9 vCPU-hours."]}}